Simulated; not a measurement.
{"formula": "Y2ZnGa3", "space_group": "Pmm2", "property": "optical response and colour of a metal", "method": {"name": "r²SCAN", "program": "dft", "known_error": "In our tests on 21 metals, its reflectance near 633 nm missed the measured one by 4 percentage points in the median, but by 19 to 28 in copper, TiN and AuAl₂, and in an earlier test by 38 in VN."}, "notes": ["The spectrum is that of independent particles, without local fields or spin–orbit coupling. The free electrons' damping isn't calculated, but taken as 0.1 eV. The transitions between bands are smeared by 0.1 eV, and their lifetimes, which would smooth peaks and dips, are left out.", "A reflectance is a flat surface's at normal incidence, and the colour is that of its mirror reflection in daylight. They and ε are means over polarisations. The film is free-standing and has that mean ε, and the sunlight is AM1.5G. The sphere is far smaller than the wavelength, and a value for a range is a mean over photon energy. The dip is the lowest clear local minimum from 390 to 750 nm, and its place is only rough.", "The lowest plasmon is taken as the first energy at which ε₁ rises through zero with an ε₂ under 2, or under 5 if that zero is sharp. The strongest peak of energy loss can lie far higher. Over 8 eV ε₁ often grazes zero, so the plasmon can be many eV wide, and another zero could have counted. Its energy hasn't been tested against measurement."], "values": {"unscreened_plasma_energy_of_free_electrons_eV": 4.75, "least_unscreened_plasma_energy_over_polarisations_eV": 4.04, "polarisation_of_plasmon_and_onset": "along a", "lowest_plasmon_eV": 14.3, "interband_onset_eV": null, "reflectance_percent": {"450 nm": 47, "550 nm": 44, "633 nm": 46, "650 nm": 48}, "permittivity_at_633_nm": {"ε1": -0.22, "ε2": 13}, "dip_in_reflectance": {"wavelength_nm": 550, "reflectance_percent": 44}, "interband_ε2": {"0.5 eV": 54, "0.75 eV": 15, "1 eV": 11, "1.25 eV": 14, "1.5 eV": 21, "2 eV": 13, "3 eV": 13, "5 eV": 9.4}, "plasmonic_quality_−ε1/ε2_at_633_nm": 0.02, "colour_CIELAB": {"L*": 73, "a*": 2, "b*": -2, "C*": 3}, "sunlight_absorbed_by_an_opaque_piece_percent": 45, "daylight_through_a_10_nm_film_percent": 32, "width_of_hyperbolic_range_eV": 0.0, "absorption_of_a_small_sphere_in_water_um2_per_um3": {"400 to 700 nm": 16, "700 to 1350 nm": 7.2}, "mean_interband_ε2_from_800_to_2500_nm": 18}, "structure": {"cell": {"a": 3.799, "b": 4.301, "c": 7.438}, "sites": [["Y", "1a", 0, 0, 0], ["Y", "1b", 0, 0.5, 0.4955], ["Zn", "1c", 0.5, 0, 0.667], ["Ga", "1c", 0.5, 0, 0.336], ["Ga", "1d", 0.5, 0.5, 0.1619], ["Ga", "1d", 0.5, 0.5, 0.8263]], "relaxed_in": "r²SCAN", "starting_structure": "a calculated one from the Alexandria database"}, "ground_state": {"method": "r²SCAN", "program": "dft", "energy_above_hull_meV_per_atom": 32, "magnetic_order": "none"}, "notes_on_the_results": {"notes": ["The free electrons' plasma energy is 4.75 eV (5.7 along a, 4.4 along b and 4.0 along c). The plasmon is given for light polarised along a, where the crystal conducts best. That polarisation's ε₁ first rises through zero at 1.85 eV, but with an ε₂ of 8.4 that is too damped to count as a plasmon. The lowest zero that is sharp, or has little loss, is the plasmon at 14.30 eV.", "Up to 8 eV, the mean ε₂ of the transitions between bands has a local peak of 23 at 1.6 eV. For light polarised along a, the ε₂ of the transitions between bands is already over 1 at 0.3 eV, the lowest energy that is looked at, so no onset is given. A clear window, in which it stays under 1 just above the plasmon, is looked for only where the plasmon lies under 5 eV.", "At 633 nm, by axis, ε is 2.5 + 8.6i along a, −0.84 + 15i along b and −2.4 + 17i along c. Depending on the polarisation, it reflects 35% along a, 50% along b and 54% along c, a contrast of 19 points.", "Between 0.5 and 5 eV, a small sphere of it in water absorbs with its most prominent peak at 0.99 eV, where its cross-section for each volume is 8.0 μm² per μm³ and ε is −3.7 + 9.1i for the polarisation that absorbs most. By 5 eV that cross-section has risen further, to 57. The sphere's plasmon needs ε₁ near −3.5 and a small ε₂.", "From 2.45 eV to 3.96 eV, ε₁ is negative for one polarisation and positive for another, and that is the widest of several such stretches. But to count as hyperbolic it has to be larger in size than ε₂ in both, and no such range is 0.05 eV wide. Within that stretch it comes nearest at 3.28 eV, where ε is −4.6 + 10i along a, 6.1 + 14i along b and 3.9 + 13i along c."]}, "run_times": {"this_property": ["r²SCAN single point with independent-particle optics (6 atoms, 448 k-points, 224-point k-mesh for the optics, 84 bands, k·p interpolation between the k-points): 99 s on 4 vCPUs (Intel Xeon)."]}}